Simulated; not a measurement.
{"formula": "Ag2Cu2F5", "space_group": "Cm", "property": "band gap", "method": {"name": "HSE06, without phonons or spin–orbit coupling", "program": "dft", "known_error": "In our tests HSE06 and r²SCAN disagreed on which magnets are half-metals, as on Co₂MnSi and Co₂FeSi, and we have no test of one spin's gap against measurement."}, "notes": ["HSE06 exaggerates a metal's splitting of the spins, and can make a half-metal of one that really has no such gap, or no moments.", "The calculation keeps the crystal's symmetry, so it could miss a gap that needs orbitals or charges to order, or atoms to pair.", "The remaining notes are on the crystal's structure and ground state.", "Without a U, r²SCAN can turn an insulating oxide or halide with moments into a metal.", "r²SCAN can give a metal moments that are too large, or that the real one lacks, and can choose the wrong order."], "caution": "The crystal's structure or ground state is in some doubt; see the notes after the results.", "structure": {"cell": {"a": 7.458, "b": 16.388, "c": 5.239, "beta": 132.57}, "sites": [["Ag", "4b", 0, 0.0921, 0], ["Ag", "4b", 0.0452, 0.376, 0.9138], ["Cu", "2a", 0.1058, 0, 0.6503], ["Cu", "2a", 0.5564, 0, 0.3886], ["Cu", "4b", 0.0557, 0.2502, 0.4535], ["F", "2a", 0.3123, 0, 0.4407], ["F", "2a", 0.713, 0, 0.189], ["F", "4b", 0.0873, 0.3845, 0.4244], ["F", "4b", 0.1036, 0.113, 0.6399], ["F", "4b", 0.2989, 0.2178, 0.44], ["F", "4b", 0.3119, 0.2766, -0.0433]], "relaxed_in": "r²SCAN", "starting_structure": "a calculated one from the Alexandria database"}, "values": {"band_gap_eV": 0.0, "gap_of_one_spin_eV": 1.48, "sizes_of_the_largest_moments_within_atomic_spheres_μB": {"Cu": 0.7}}, "ground_state": {"method": "r²SCAN", "program": "dft", "energy_above_hull_meV_per_atom": 129, "band_gap_eV": 0.0, "magnetic_order": "ferromagnetic", "kind_of_order_is_decided_in_this_method": false}, "notes_on_the_results": {"notes": ["It is a half-metal in HSE06: the majority spin has a gap of 1.48 eV, with the Fermi level about 1.2 eV above the gap's lower edge.", "In r²SCAN it is a half-metal too.", "The remaining notes are on the crystal's structure and ground state.", "The magnetic order is undecided, since the lowest states are too close to rank with confidence."]}, "run_times": {"this_property": ["HSE06 single point with band energies, 2 runs (18 atoms, 75 k-points, bands at 15 k-points, spin-polarised): 1.9 min each on 16 vCPUs (AMD EPYC).", "PBEsol+U single point, 2 runs (18 atoms, 12 k-points, spin-polarised): 6 to 7 s each on 4 vCPUs (AMD EPYC).", "PBEsol+U search for the lowest filling of the orbitals (18 atoms, 12 k-points, spin-polarised, light settings): 2.3 min on 4 vCPUs (AMD EPYC).", "Together these used 73 vCPU-minutes."]}}